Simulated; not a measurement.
{"formula": "CsRb5O2", "space_group": "Amm2", "property": "band gap", "method": {"name": "HSE06, without phonons or spin–orbit coupling", "program": "dft", "known_error": "In our tests HSE06 closed several narrow gaps, of up to 0.3 eV, and an optical one of 0.75 eV. A zero can also be false where the real crystal has a lower symmetry."}, "notes": ["The calculation keeps the crystal's symmetry, so it could miss a gap that needs orbitals or charges to order, or atoms to pair."], "values": {"band_gap_eV": 0.0}, "structure": {"cell": {"a": 7.226, "b": 14.599, "c": 8.087}, "sites": [["Cs", "2a", 0, 0, 0], ["Rb", "2b", 0.5, 0, 0.4896], ["Rb", "4d", 0, 0.1214, 0.6127], ["Rb", "4e", 0.5, 0.1218, 0.8617], ["O", "4c", 0.2487, 0, 0.7382]], "relaxed_in": "r²SCAN+rVV10", "starting_structure": "a guess, made by putting other elements into another crystal's structure, and relaxing or resizing it with learned potentials"}, "ground_state": {"method": "r²SCAN+rVV10", "program": "dft", "energy_above_hull_meV_per_atom": 13, "band_gap_eV": 0.0, "magnetic_order": "none"}, "run_times": {"this_property": ["HSE06 single point with band energies (8 atoms, 36 k-points, bands at 6 k-points): 47 s on 16 vCPUs (Intel Xeon)."]}}